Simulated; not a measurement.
{"formula": "BaAg2Zn4", "space_group": "I4/mmm", "property": "Bader charges", "method": {"name": "r²SCAN, with Bader's analysis of the density", "program": "our DFT code", "known_error": "In our tests on over 100 crystals, our DFT code's and VASP's mean charges of an element differed by 0.01 e in the median, and by about 0.3 e at most, in perchlorates, where our DFT code's match a calculation with all the electrons."}, "notes": ["A Bader charge is not an oxidation state: in a salt it's usually smaller, and in an alloy it also counts how the atoms share the space.", "Our own script averages the atoms' charges, and gives any maximum of the density on a bond between two like atoms of a non-metal or metalloid to those atoms.", "Electrons between the atoms, as in an electride, count as an atom's unless the density has a maximum there."], "values": {"mean_charges_e": {"Ba": 1.11, "Ag": -0.31, "Zn": -0.12}, "mean_basin_volumes_Å3": {"Ba": 24.2, "Ag": 20.6, "Zn": 17.5}}, "structure": {"cell": {"a": 6.986, "c": 5.547}, "sites": [["Ba", "2a", 0, 0, 0], ["Ag", "4d", 0, 0.5, 0.25], ["Zn", "8h", 0.3152, 0.3152, 0]], "relaxed_in": "r²SCAN", "starting_structure": "a calculated one from the Alexandria database"}, "ground_state": {"method": "r²SCAN", "program": "our DFT code", "energy_above_hull_meV_per_atom": 108, "magnetic_order": "none"}, "run_times": {"this_property": ["Our DFT code, r²SCAN single point with Bader charges (7 atoms, 9×9×9 k-mesh): 26 s on 4 vCPUs (Intel Xeon)."]}}